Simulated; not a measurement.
{"formula": "Sr2Au6InGa", "space_group": "C2/m", "property": "electric field gradients and quadrupole couplings", "method": {"name": "r²SCAN", "program": "dft", "known_error": "These runs use's own PAW data, which differ from the ground state's."}, "notes": ["The gradients are for atoms at rest. Vzz is the tensor's principal value of largest size. A coupling is the size of eQVzz/h, for the isotope's tabulated quadrupole moment Q (Stone, IAEA, INDC(NDS)-0833, 2021). A site's number counts its element's sites in the structure's order.", "Spin–orbit coupling is left out, which can move the gradients at and beside Au and In. In our tests it moved some heavy elements' by next to nothing, and Bi's in Bi₂Se₃ by over half."], "caution": "Some of these results are doubtful; see the notes after them.", "values": {"sites": {"Sr": {"Vzz_1e21_V_per_m2": 1.06, "asymmetry": 0.69, "isotope": "87Sr", "quadrupole_coupling_size_MHz": 7.8, "highest_NQR_line_MHz": 1.25}, "Au1": {"Vzz_1e21_V_per_m2": -18.2, "asymmetry": 0.05, "Vzz_axis": "at 31° to its shortest bond (to Ga)", "isotope": "197Au", "quadrupole_coupling_size_MHz": 241, "highest_NQR_line_MHz": 120}, "Au2": {"Vzz_1e21_V_per_m2": -17.2, "asymmetry": 0.26, "Vzz_axis": "at 36° to its shortest bond (to Ga)", "isotope": "197Au", "quadrupole_coupling_size_MHz": 227, "highest_NQR_line_MHz": 115}, "In": {"Vzz_1e21_V_per_m2": 7.77, "asymmetry": 0.92, "isotope": "115In", "quadrupole_coupling_size_MHz": 145, "highest_NQR_line_MHz": 22.4}, "Ga": {"Vzz_1e21_V_per_m2": 4.86, "asymmetry": 0.79, "isotope": "69Ga", "quadrupole_coupling_size_MHz": 20.1, "highest_NQR_line_MHz": 11.0}}}, "structure": {"cell": {"a": 12.876, "b": 5.647, "c": 9.011, "beta": 132.58}, "sites": [["Sr", "4i", 0.2518, 0, 0.7936], ["Au", "4i", 0.2528, 0, 0.3982], ["Au", "8j", -0.0001, 0.2508, 0.7395], ["In", "2a", 0, 0, 0], ["Ga", "2d", 0, 0.5, 0.5]], "relaxed_in": "r²SCAN", "starting_structure": "a calculated one from the Alexandria database"}, "ground_state": {"method": "r²SCAN", "program": "dft", "energy_above_hull_meV_per_atom": 90, "magnetic_order": "none"}, "notes_on_the_results": {"notes": ["By Löwdin's projections in the DFT code, Au1's d orbitals hold 9.72 electrons, and dxy + dx²−y² − (dxz + dyz)/2 − dz² is +0.05, with z along the axis of Vzz; Au2's d orbitals hold 9.69 electrons, and dxy + dx²−y² − (dxz + dyz)/2 − dz² is +0.05, with z along the axis of Vzz. These counts move charge from anions to cations, so they compare only between sites with like neighbours, and to about 0.03 electron. A positive imbalance makes Vzz more positive, but uneven p orbitals, which aren't counted, often outweigh it.", "The gradient at Au1 and Au2 is less sure than the known error says. Those of linear gold(I) were 11 to 38% too small, and those of square-planar gold(III) up to 1.9 mm/s off, most of all where the measured one is near zero.", "At Sr, In and Ga, a coarser mesh of k-points may change the gradient by up to a quarter, or by 0.04 × 10²¹ V/m² where it is small.", "Where the asymmetry is near 1, Vzz's sign and axis say little."]}, "run_times": {"this_property": ["r²SCAN single point with electric field gradients (10 atoms, 1,792 k-points): 1.8 min on 16 vCPUs (Intel Xeon).", "r²SCAN single point with electric field gradients on a coarser k-mesh as a check (10 atoms, 864 k-points): 49 s on 16 vCPUs (Intel Xeon).", "r²SCAN single point (10 atoms, 384 k-points): 28 s on 16 vCPUs (Intel Xeon).", "Together these used 50 vCPU-minutes."]}}